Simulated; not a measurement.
{"step": "Al(CH3CH(CH2)CH3)2(iPr-amd)* → Al(CH3CH(CH2)CH3)2* + iPr-amd*", "abbreviations": {"CH3CH(CH2)CH3": "isobutyl, C4H9", "iPr-amd": "N,N'-diisopropylacetamidinate, C8H17N2"}, "face": "η₂-CuAl(001)", "about": "Part of a network of reactions for the thermal atomic layer deposition of CuAl on itself. The slab was cut from the crystal at rev-vdW-DF2's lattice (a = 12.064, b = 4.085, c = 6.914 Å), and is 11.3 Å thick, with its lowest 70% of atoms held and Al and Cu outermost. That cell is monoclinic, with β = 124.9°. In rev-vdW-DF2 it had the lowest surface energy of 43 endings of 6 low-index faces that aren't polar, each in its smallest cell, at chemical potentials midway between those of the film's equilibria with its two neighbouring solids. In rev-vdW-DF2's tests of this slab with Cl, CO and an adatom, a finer k-mesh than the energies' moved an energy of adsorption by up to 0.02 eV (1.6%), a wider cell (where the site was the same) by 0.01 eV (1.1%), and more held layers by 0.05 eV (3.6%), where the percentages are of those energies' mean size. The film is taken to be this form of the crystal, though it may grow in another, or be amorphous.", "method": "Plane-wave PAW DFT in our DFT code. rev-vdW-DF2 made the structures and vibrations, from starts that learned potentials proposed, and r²SCAN+rVV10, optB88-vdW and RPBE are single points on those structures. optB88-vdW is close kin to rev-vdW-DF2, so their agreement shows little, and RPBE has no dispersion, so it binds large fragments too weakly. A star marks what is adsorbed. Each fragment is alone in its cell on a clean face, where a film that grows is crowded and rough. Energies are electronic, with no zero-point energy unless they say so. The slab is Al72Cu66, with its lowest 96 atoms held, in a cell of 1.48 nm² by 30 Å, with a dipole correction. Its k-mesh is 2×2 shifted for structures and 3×3 shifted for energies, which are extrapolated from a Gaussian smearing of 0.2 eV. Each energy had a search for lower electronic states. rev-vdW-DF2's also tested for a magnet, and the other methods have spin only where it found one. Wavenumbers are with the slab held still, so by the reduced mass the stretch of a bond to one of its atoms is too low, by up to about half where that atom is much the lighter. Reactants and products are each at their lowest found, and apart, from runs that aren't among those timed here. Free molecules and solids were relaxed in rev-vdW-DF2 too, in cells and meshes of their own, and each method has one cutoff for them and the slab. Atoms count as bonded within 1.22 times the sum of their covalent radii plus 0.1 Å, and hollows of different stacking aren't told apart.", "search": "The learned potential PET-MAD began 32 scans, and refined the lowest, which it also tried at 24 other places. Another learned potential climbed from 32 copies of the lowest tops. DFT tried 3 of the lowest paths, and a lower one may exist. Moves between sites and conformers are taken to be faster than the step. One calculator jumped between all these structures, which is the likely cause of any warning on its trajectory's energy.", "known_errors": ["Against 15 barriers of small molecules on Ru, Rh, Ir and NiAl, derived from measurements (three are those of functionals that match molecular beams, one of them RPBE), the mean absolute error was 0.41 eV (46% of the mean size) in rev-vdW-DF2, 0.50 (55%) in r²SCAN+rVV10, 0.35 (39%) in optB88-vdW and 0.16 (18%) in RPBE. On average rev-vdW-DF2 put the 7 from the gas 0.56 eV (77%) too low, the 5 splittings on the surface 0.29 eV (31%) too low and the 3 recombinations 0.28 eV (22%) too high. In rev-vdW-DF2, 29 differences between them of over 0.2 eV (0.87 on average) were 58% off, and 86% had the right sign. So rev-vdW-DF2 missed our pass mark (0.2 eV and 25%, with differences under 50% off and 85% right in sign). RPBE met it. Trends between faces are barely tested. No measured case had a halogen, a precursor or a large ligand, or was on Mo or a silicide.", "In all 26 whole reactions that were checked against tabulated enthalpies (of metal halides, carbonyls and RuO₄), all four methods put the way from the gaseous precursor to the film too far uphill, by a mean 1.6 to 1.9 eV a molecule (47% to 57% of the mean size). Their spread doesn't show this error, and how it's shared among the steps is unknown.", "A random 162 steps were searched again on PET-MAD alone, about three times as hard and from another seed. In rev-vdW-DF2 its top was over 0.1 eV lower (about 14% of a typical barrier) in 24, and that much higher in 11. Only 10 of the lower ones were converged saddles that lead to the products, and those were at most 0.5 eV lower.", "As a test of the program alone, VASP made r²SCAN+rVV10 single points on the same structures for 1099 steps of smaller fragments without spin. Its barriers differed from our DFT code's by a mean 0.004 eV (0.6% of their mean size), and by at most 0.03."], "outcome": "On the lowest proposed path DFT found no saddle, and its start relaxed straight to the products. The top is no stationary point: DFT relaxed it with its reacting coordinates held where PET-MAD's path was highest, and with springs on any other bond within the adsorbate that was about to part.", "top_above_the_reactants_eV": {"r²SCAN+rVV10": -0.09, "optB88-vdW": 0.01, "RPBE": -0.24}, "top_above_the_free_molecule_eV": {"r²SCAN+rVV10": -1.53, "optB88-vdW": -1.65, "RPBE": 1.11, "signs": "differ, but only by RPBE's"}, "reaction_energy_eV": {"rev-vdW-DF2": -0.59, "r²SCAN+rVV10": -0.65, "optB88-vdW": -0.45, "RPBE": -1.11, "range": "0.66 eV, 94% of their mean size (0.20 eV without RPBE)", "signs": "agree"}, "rates": {"about": "By transition-state theory, at kT/h over the highest in free energy of the top and the two sides, with no tunnelling, diffusion or count of equivalent paths. Where two fragments meet, a constant is per site, and is to be multiplied by both coverages. The adsorbate's atoms vibrate harmonically on a rigid slab, with imaginary modes and those under 50 cm⁻¹ raised to that, which understates the entropy of what is loosely bound.", "°C": [200, 300, 400], "forward": "In every method its free energy only falls, so it's at the theory's ceiling of kT/h, about 1e13 per s.", "backward": {"rev-vdW-DF2_zero_point_change_to_the_top_eV": 0.02, "rev-vdW-DF2_prefactor_over_the_top_at_300_°C_per_s": "3.6e+11", "log10_rate_constant_per_s": {"rev-vdW-DF2": [4.6, 5.7, 6.5], "r²SCAN+rVV10": [3.9, 5.2, 6.1], "optB88-vdW": [6.1, 7.0, 7.6], "RPBE": [-0.9, 1.2, 2.6], "range": [7.0, 5.8, 5.0], "range_without_RPBE": [2.2, 1.8, 1.5]}}, "from_the_gas": {"about": "Of an ideal gas that is trapped at every collision, and then either leaves or takes this step, on 15 sites a nm².", "collisions_per_site_and_s_at_10_Pa": [4800.0, 4400.0, 4000.0], "log10_chance_per_collision": {"rev-vdW-DF2": [0.0, 0.0, 0.0], "r²SCAN+rVV10": [0.0, 0.0, 0.0], "optB88-vdW": [0.0, 0.0, 0.0], "RPBE": [-23.6, -20.9, -19.0], "range": [23.6, 20.9, 19.0], "range_without_RPBE": [0.0, 0.0, 0.0]}}}, "in_rev-vdW-DF2": {"apart": {"Al(CH3CH(CH2)CH3)2(iPr-amd)*": "C to 1 Al; N to 1 Al (×2)", "Al(CH3CH(CH2)CH3)2*": "Al to 3 Al and 2 Cu; C to 1 Al", "iPr-amd*": "N to 1 Al (×2)"}, "along_the_path": {"top": {"eV_against_the_top_on_the_structures_mesh": 0.0, "parting_Al1–N44_Å": 2.48, "bonded": "Al to 2 Al and 1 Cu; N to 1 Al (×2)"}, "after": {"eV_against_the_top_on_the_structures_mesh": -0.21, "parting_Al1–N44_Å": 4.0, "bonded": "Al to 2 Al and 1 Cu; N to 1 Al (×2)"}}, "at_the_top": {"bonds_to_the_slab_Å": {"Al1–Cu(s)": [2.42], "Al1–Al(s)": [3.01, 3.14], "N33–Al(s)": [2.01], "N44–Al(s)": [2.03]}, "own_bonds_Å": {"Al1–C2": 2.03, "C2–C5": 1.54, "C5–C7": 1.53, "C5–C11": 1.53, "Al1–C15": 2.02, "C15–C18": 1.54, "C18–C20": 1.53, "C18–C24": 1.53, "C28–C32": 1.51, "C32–N33": 1.32, "N33–C34": 1.5, "C34–C36": 1.53, "C34–C40": 1.53, "Al1–N44": 2.48, "C32–N44": 1.39, "N44–C45": 1.52, "C45–C47": 1.54, "C45–C51": 1.52}, "bader_charge_e": -0.58, "bader_charges_e": {"Al1": 2.03, "C2": -0.66, "C5": 0.09, "C7": 0.02, "C11": 0.02, "C15": -0.65, "C18": 0.08, "C20": 0.02, "C24": 0.01, "C28": 0.01, "C32": 0.97, "N33": -1.32, "C34": 0.28, "C36": 0.02, "C40": 0.02, "N44": -1.36, "C45": 0.28, "C47": 0.02, "C51": 0.02}, "work_function_eV": {"clean": 4.1, "with_it": 3.25}, "d_band_centre_of_the_bonded_atoms_when_clean_eV": -3.42, "largest_move_of_a_slab_atom_Å": 0.51, "wavenumbers_cm-1": "16 37 48 51 54 61 74 77 81 90 94 104 109 115 127 145 146 152 162 164 182 191 198 209 217 224 233 241 246 282 299 307 311 320 322 341 355 371 382 391 411 416 421 432 439 495 555 563 599 600 620 636 703 749 785 802 811 861 886 894 895 900 905 924 926 930 935 935 941 969 995 997 1004 1012 1039 1046 1092 1107 1114 1123 1137 1143 1146 1147 1152 1161 1187 1204 1252 1285 1291 1293 1296 1303 1306 1332 1335 1343 1345 1355 1355 1356 1360 1363 1369 1371 1386 1393 1404 1416 1419 1421 1425 1428 1431 1434 1435 1441 1442 1444 1447 1447 1448 1452 1462 1473 1504 2730 2751 2834 2837 2870 2872 2876 2912 2919 2919 2920 2930 2933 2941 2946 2948 2970 2971 2972 2975 2978 2982 2983 2988 2992 2997 2998 3005 3011 3013 3024 3024 3034 3087 3133", "structure_Å": "Al1 0.00 0.00 2.32; C2 0.80 1.82 2.73; H3 1.51 2.08 1.90; H4 0.02 2.59 2.64; C5 1.61 2.07 4.02; H6 1.06 1.65 4.88; C7 1.80 3.57 4.27; H8 0.82 4.08 4.36; H9 2.37 3.76 5.19; H10 2.34 4.03 3.43; C11 2.98 1.38 3.95; H12 2.88 0.30 3.78; H13 3.57 1.80 3.12; H14 3.55 1.53 4.88; C15 0.21 -1.38 3.78; H16 0.66 -0.86 4.65; H17 -0.79 -1.69 4.12; C18 1.02 -2.66 3.47; H19 0.59 -3.13 2.56; C20 0.91 -3.69 4.60; H21 1.46 -4.61 4.35; H22 -0.14 -3.96 4.80; H23 1.34 -3.29 5.54; C24 2.49 -2.37 3.18; H25 3.03 -3.28 2.87; H26 2.61 -1.62 2.38; H27 2.99 -1.96 4.08; C28 -3.17 -0.68 4.36; H29 -4.07 -0.13 4.67; H30 -2.30 -0.20 4.82; H31 -3.24 -1.69 4.75; C32 -3.05 -0.67 2.85; N33 -3.50 -1.69 2.14; C34 -3.98 -2.95 2.80; H35 -4.30 -3.56 1.92; C36 -2.86 -3.79 3.42; H37 -3.26 -4.80 3.62; H38 -2.03 -3.89 2.71; H39 -2.47 -3.39 4.36; C40 -5.25 -2.82 3.64; H41 -5.74 -3.80 3.69; H42 -5.96 -2.13 3.15; H43 -5.09 -2.47 4.67; N44 -2.44 0.44 2.27; C45 -2.68 1.79 2.93; H46 -2.18 2.48 2.22; C47 -2.07 2.09 4.31; H48 -2.75 1.85 5.14; H49 -1.11 1.58 4.48; H50 -1.87 3.18 4.36; C51 -4.16 2.17 2.91; H52 -4.29 3.21 3.25; H53 -4.57 2.11 1.89; H54 -4.77 1.52 3.56; Al(s) 0.62 1.74 -0.22; Cu(s) 0.04 -0.61 -0.02; Al(s) -2.10 0.74 0.29; Al(s) -4.05 -1.89 0.21"}}, "notes": ["Whatever has over nine atoms other than H is in a wider cell than the rest. Each energy is taken against its own cell's clean slab.", "Another path has a saddle in rev-vdW-DF2, at +0.36 eV from this top.", "In RPBE the reactant lies above the free molecule at this structure, so that method's rates here mean little.", "No barrier was sought between the gas and its adsorbed state.", "In rev-vdW-DF2, r²SCAN+rVV10, RPBE the top lies below the reactants or the products, so the barrier is only the rise to the higher of those."], "run_times": ["a search for a fragment's poses with the learned potential PET-MAD (192 atoms): 2,211 s on 16 vCPUs (AMD EPYC).", "a search for a step's saddles with the learned potential PET-MAD (192 atoms): 2,958 s on 16 vCPUs (Intel Xeon).", "rev-vdW-DF2 search for a saddle and its ends in our DFT code, with the learned potential PET-MAD choosing the steps, 2 runs (192 atoms): 862 to 5,560 s each on 16 vCPUs (AMD EPYC, Intel Xeon).", "rev-vdW-DF2 relaxation of a slab in our DFT code (138 atoms): 83 s on 16 vCPUs (AMD EPYC).", "rev-vdW-DF2 single point on a slab in our DFT code, with a search for lower electronic states, 3 runs (138 to 192 atoms): 58 to 892 s each on 16 vCPUs (AMD EPYC, Intel Xeon).", "r²SCAN+rVV10 single point on a slab in our DFT code, with a search for lower electronic states, 2 runs (138 to 192 atoms): 311 to 380 s each on 16 vCPUs (AMD EPYC).", "optB88-vdW single point on a slab in our DFT code, with a search for lower electronic states, 2 runs (138 to 192 atoms): 153 to 238 s each on 16 vCPUs (AMD EPYC, Intel Xeon).", "RPBE single point on a slab in our DFT code, with a search for lower electronic states, 2 runs (138 to 192 atoms): 166 to 247 s each on 16 vCPUs (Intel Xeon).", "searches for saddles and their ends with a learned potential, and not DFT (192 atoms): 31 s on one shared H100.", "rev-vdW-DF2 force constants of an adsorbate by finite differences in our DFT code, 9 runs (192 atoms): 1,208 to 1,915 s each on 16 vCPUs (AMD EPYC, Intel Xeon)."]}